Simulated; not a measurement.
{"formula": "CuPt3O6", "space_group": "Cmmm", "property": "magnetic ground state among collinear orders", "method": {"name": "r²SCAN", "program": "dft", "known_error": "On oxides and halides that come out as metals without a U in our tests, it told rightly whether a magnet has a net moment or is an antiferromagnet in 25 of 44, and gave moments to 32 of 38 that have no magnetic order. Its competing phases and elements may have used any of our builds. Put on one zero, their energies agreed within 0.13 meV per atom in nine of ten, but about one magnetic run in fifty ended in another state."}, "notes": ["The moments are spins alone, and a site's is that within a sphere whose radius is about 0.4 of its atom's shortest bond.", "A label such as O1 counts that element's sites, in the structure's order.", "The values with spin–orbit coupling rest on a further run, with no atom moved and the spins started along c. All the others leave it out.", "Without a U, r²SCAN can turn an insulating oxide or halide with moments into a metal.", "r²SCAN can give a metal moments that are too large, or that the real one lacks, and can choose the wrong order."], "caution": "Some of these results are doubtful; see the notes after them.", "structure": {"cell": {"a": 7.157, "b": 9.98, "c": 3.13}, "sites": [["Cu", "2a", 0, 0, 0], ["Pt", "2b", 0.5, 0, 0], ["Pt", "4f", 0.25, 0.25, 0.5], ["O", "4j", 0, 0.1464, 0.5], ["O", "8p", 0.2074, 0.3716, 0]], "relaxed_in": "r²SCAN", "starting_structure": "a calculated one from the Open Quantum Materials Database"}, "values": {"magnetic_order": "ferromagnetic", "kind_of_order_is_decided_in_this_method": false, "net_moment_μB_per_formula_unit": 0.87, "magnetisation_T": 0.091, "site_moments_μB": {"Cu": 0.58, "O1": 0.13}, "spin_polarisation_at_fermi_level_percent": -45, "with_spin_orbit": {"sizes_of_spin_moments_μB": {"Cu": 0.56}, "net_spin_moment_μB_per_formula_unit": 0.8}, "without_it_on_the_same_k_points": {"sizes_of_spin_moments_μB": {"Cu": 0.57}, "net_spin_moment_μB_per_formula_unit": 0.83}, "list_of_orders": [{"order": "spins opposed in half of the Cu–Cu pairs at 3.13 Å and none at 6.14 Å", "energy_meV_per_magnetic_atom": -0.2}, {"order": "parallel spins", "energy_meV_per_magnetic_atom": 0}, {"order": "spins opposed in all of the Cu–Cu pairs at 3.13 Å and none at 6.14 Å", "energy_meV_per_magnetic_atom": 6.5}, {"order": "spins opposed in half of the Cu–Cu pairs at 3.13 Å and all at 6.14 Å", "energy_meV_per_magnetic_atom": 7.9}]}, "ground_state": {"method": "r²SCAN", "program": "dft", "energy_above_hull_meV_per_atom": 0}, "notes_on_the_results": {"notes": ["By their coarse meshes of k-points, the list's energies can be several meV off.", "The polarisation is averaged over about 0.1 eV, and is negative since it favours the minority spin.", "In a separate calculation of its elastic constants at 0 K, a strain lowered the structure's energy, so it came out mechanically unstable. These values are for it undistorted.", "The magnetic order is undecided, since the lowest states are too close to rank with confidence. One of them has opposed spins and no net moment, and the values are for another.", "No state is clearly lower than this one, of those found from 14 collinear starts. The list's distances and energies, per Cu, are from rougher runs with fewer k-points, on the structure relaxed from parallel spins. With the full k-points, and relaxed only where that promised a gain, the best other state lies 0.6 meV per Cu lower. That is so slight that parallel spins are shown by convention. The list leaves out further states, from +8.4 up.", "It isn't a half-metal: the majority spin has a gap of 0.60 eV, but the Fermi level lies 0.19 eV below it."]}}